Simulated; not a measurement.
{"formula": "Y3CuO6", "space_group": "P-1", "property": "point defect", "of": {"defect": "Hf on Y's site", "site": ["Y", "1a", 0, 0, 0]}, "method": {"name": "HSE06 supercell at one k-point, with the atoms held where r²SCAN left them after a search in PBEsol, and corrected for its size", "program": "VASP 6.6.1, with our DFT code for the band gap and the permittivities, and pydefect 0.10.1 for the correction", "known_error": "Twenty donors' levels were 0.13 eV from measured ones on average, but the eight deeper than 0.1 eV were 0.3 off and the worst 1.2."}, "notes": ["Charges from +1 to −1 were calculated, in a supercell of 60 atoms whose images lie 9.9 Å apart. There, at one mean-value k-point, away from Γ, VASP relaxed eleven defect structures with PBEsol, and then, with r²SCAN, the best at each charge that the defect held. A relaxation stops, often at its first step in the second functional, once it is predicted to gain under 4 meV more in the first or 8 meV in the second, and that gain is counted. One that runs out of steps may have up to 50 meV left. The size correction (after Kumagai and Oba) uses a static permittivity of 12 to 21 by axis. Of two sites it is on the one that is lowest at a charge of +1, by 0.17 eV in PBEsol. Its other charges were started only there, and on another site its levels may differ.", "Only the nearest neighbours are listed, so longer bonds may be left out.", "The remaining notes are on the crystal's structure and ground state.", "In our tests on oxides and fluorides of Cu or Ag that is beyond divalent, the gap in r²SCAN was typically 45 to 65% narrower than HSE06's, which may itself be too wide."], "caution": "Some of these results are doubtful; see the notes after them.", "values": {"host_band_gap_eV": 2.26, "stable_charges": [1, 0], "further_charges_may_be_stable": true, "transition_levels": [{"charges": "+1/0", "above_valence_band_eV": 1.17, "below_conduction_band_eV": 1.09}]}, "structure": {"cell": {"a": 3.579, "b": 5.394, "c": 6.826, "alpha": 91.11, "beta": 102.29, "gamma": 91.53}, "sites": [["Y", "1a", 0, 0, 0], ["Y", "2i", 0.3908, 0.468, 0.73], ["Cu", "1b", 0, 0, 0.5], ["O", "2i", 0.1236, 0.8049, 0.302], ["O", "2i", 0.1499, 0.2904, 0.388], ["O", "2i", 0.4798, 0.7428, 0.9788]], "relaxed_in": "r²SCAN", "starting_structure": "a calculated one from the Open Quantum Materials Database"}, "ground_state": {"method": "r²SCAN", "program": "our DFT code", "energy_above_hull_meV_per_atom": 20, "magnetic_order": "none"}, "notes_on_the_results": {"notes": ["VASP then ran HSE06 on two of the defect's structures and on the perfect cell, with the atoms held. Those are the states that were stable in r²SCAN or might become so, with any other spin that lay lowest in PBEsol but that neither of the two could hold, and the hybrid hasn't tested any other charge. The valence-band top is the perfect cell's highest level, moved by r²SCAN's step from its k-point to the true top, and the gap of 2.3 eV is HSE06's by our DFT code.", "As the Fermi level rises through the gap, the defect's charge goes from +1 to 0. (+1/0) lies 1.17 eV above the valence-band top and 1.09 eV below the conduction-band bottom. No negative state was found to be stable in the gap (but no starting structure put a second electron into the first one's distortion).", "Counting from the valence-band top, the study from r²SCAN's energies, in the same gap, has (+1/0) at 1.51 eV. That study's energy at a charge of 0 isn't plain r²SCAN's, whose self-interaction tends to spread a carrier. The trapped electron's energy is taken from its orbital, as calculated in the same structure without that carrier. Not all of that study's levels are settled.", "At a charge of +1, it has 6 O at 2.08 to 2.15 Å, where Y had 6 O at 2.26 to 2.30 Å. At a charge of 0, with one unpaired electron and 66% of the atoms' spin on one Cu, it has 6 O at 2.08 to 2.16 Å, where Y had 6 O at 2.26 to 2.30 Å.", "At a charge of 0, HSE06 leaves a force of 0.7 eV/Å, net of any in the perfect cell, on an atom, so that state might gain up to some tenths of an eV by relaxing. With self-interaction taken out, the study in r²SCAN traps an electron 0.75 eV from the conduction-band bottom, at a charge of 0. Methods can differ by half an eV or more on such a carrier, even on one structure.", "Where Hf has a partly filled d or f shell, its levels are less sure, since its structures and spins come from semilocal functionals, and a hybrid too can misplace such a shell. At a charge of −1 the extra electrons spread widely from each of the search's usual starting structures that settled in PBEsol, whose conduction band lies too low. So four distorted starting structures were relaxed again at a k-point where that band lies 0.23 eV higher. None gave a settled structure with those electrons localised in the gap. A DX centre isn't ruled out."]}, "run_times": {"this_property": ["Our DFT code, r²SCAN single point (10 atoms, 84 k-points): 9 s on 4 vCPUs (AMD EPYC).", "Our DFT code, HSE06 single point with band energies (10 atoms, 128 k-points, bands at 1 k-point): 2.6 min on 16 vCPUs (AMD EPYC).", "Our DFT code, r²SCAN single point with band energies (10 atoms, 144 k-points, bands at 4 k-points): 10 s on 4 vCPUs (AMD EPYC).", "Our DFT code, r²SCAN DFPT Γ-point phonons, permittivity and Born charges with their ground state (10 atoms, 192 k-points, further k-points of its own for the field's response): 38 s on 16 vCPUs (Intel Xeon).", "pydefect, finite-size charge corrections, 17 runs: 2 to 4 s each on 4 vCPUs, summing to 39 s.", "Its runs, timed or not, include those on the perfect crystal, and the semilocal search for the defect's structures."]}}